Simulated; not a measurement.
{"formula": "Ca2PdAu3Zn4", "space_group": "P-4m2", "property": "Mössbauer parameters", "of": {"nucleus": "197Au"}, "method": {"name": "r²SCAN", "program": "dft", "known_error": "Those of linear gold(I) were 11 to 38% too small, and those of square-planar gold(III) up to 1.9 mm/s off, most of all where the measured one is near zero."}, "notes": ["Spin–orbit coupling is left out, which can move the gradients at and beside Au. In our tests it moved some heavy elements' by next to nothing, and Bi's in Bi₂Se₃ by over half.", "The line was fitted to shifts from −1.47 to +2.45 mm/s, so one outside that range may be further off."], "caution": "Some of these results are doubtful; see the notes after them.", "values": {"sites": {"Au1": {"isomer_shift_mm_per_s": null, "quadrupole_splitting_mm_per_s": 1.1, "Vzz_1e21_V_per_m2": 10.4, "asymmetry": 0, "Vzz_axis": "along c"}, "Au2": {"isomer_shift_mm_per_s": null, "quadrupole_splitting_mm_per_s": -1.6, "Vzz_1e21_V_per_m2": -15.1, "asymmetry": 0.04, "Vzz_axis": "along c (towards a neighbouring Zn)"}}}, "structure": {"cell": {"a": 4.131, "c": 11.333}, "sites": [["Ca", "2g", 0, 0.5, 0.2487], ["Pd", "1a", 0, 0, 0], ["Au", "1b", 0.5, 0.5, 0], ["Au", "2g", 0, 0.5, 0.6434], ["Zn", "1c", 0.5, 0.5, 0.5], ["Zn", "1d", 0, 0, 0.5], ["Zn", "2g", 0, 0.5, 0.8665]], "relaxed_in": "r²SCAN", "starting_structure": "a calculated one from the Alexandria database"}, "ground_state": {"method": "r²SCAN", "program": "dft", "energy_above_hull_meV_per_atom": 39, "magnetic_order": "none"}, "notes_on_the_results": {"notes": ["The parameters are for atoms at rest. Velocities are for the γ ray of 77.3 keV. The splitting has the sign of eQVzz, for the ground level's tabulated quadrupole moment Q of +547 mb (Stone, IAEA, INDC(NDS)-0833, 2021). A site's number counts its element's sites in the structure's order.", "At Au1 the isomer shift comes out as +3.23 mm/s.", "At Au2 the isomer shift comes out as +5.62 mm/s.", "At Au2, a coarser mesh of k-points changes the quadrupole splitting by 0.10 mm/s.", "By Löwdin's projections in the DFT code, Au1's d orbitals hold 9.74 electrons, and dxy + dx²−y² − (dxz + dyz)/2 − dz² is −0.01, with z along the axis of Vzz; Au2's d orbitals hold 9.75 electrons, and dxy + dx²−y² − (dxz + dyz)/2 − dz² is +0.01, with z along the axis of Vzz. These counts move charge from anions to cations, so they compare only between sites with like neighbours, and to about 0.03 electron. A positive imbalance makes Vzz more positive, but uneven p orbitals, which aren't counted, often outweigh it.", "The isomer shift is against a source in Pt, from the density at the nucleus by a straight line that is fitted to the measured shifts of 12 sites. It misses those by nearly a fifth of their range, so the shift isn't given as a value."]}, "run_times": {"this_property": ["r²SCAN single point with electric field gradients (10 atoms, 1,960 k-points): 1.9 min on 4 vCPUs (Intel Xeon).", "r²SCAN single point with electric field gradients on a coarser k-mesh as a check (10 atoms, 968 k-points): 63 s on 4 vCPUs (Intel Xeon).", "r²SCAN single point (10 atoms, 432 k-points): 34 s on 4 vCPUs (AMD EPYC).", "Together these used 14 vCPU-minutes."]}}